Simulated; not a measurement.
{"film": "amorphous In–Zn oxide (In:Zn = 2:1)", "defect": "one added H", "method": "Plane-wave PAW DFT in VASP 6.6.1, with the potentials In_d, Ga_d_GW, Zn, O and H, at 450 eV, in a periodic amorphous cell of about 72 metal atoms, made self-consistent at the one k-point (¼, ¼, ¼). Each run begins with a rough one in PBEsol, which in a charged cell gives a BRMIX warning, as it starts from neutral atoms. Every run is a single point at a structure that r²SCAN relaxed in our DFT code, in a cell that a learned potential had quenched. A defect's structure is a minimum from a search about one site. It needn't be the lowest there, nor its charge the stable one. The cell has one defect for about 100 O, and a uniform background cancels any charge. Its O are matched to the perfect film's by the least movement, which also names any vacant site, and a distance from the defect is from the nearest of that site and its H. r²SCAN and LAK are meta-GGAs, and HSE06 is a screened hybrid. A shift is a core electron's binding energy, as XPS sees it, less its element's mean in the perfect cell. An initial-state shift has no hole, and is that of the depth of r²SCAN's 1s level, for the metals too. A shift with the hole comes from the cost in total energy of taking an electron from one atom's O 1s, In 3d, Ga 2p or Zn 2p shell and out of the cell, while the valence electrons relax, without spin, and the atoms and the other core electrons are held. That cost less the 1s level's depth is set against its mean over eight O, or two atoms of that metal, drawn at random from the perfect cell, and the difference is added to the initial-state shift. A defect's cell is aligned with the perfect one on the levels of the half of the atoms that lie furthest from the defect. The atoms described are any hydroxyl's O, the nearest metal to any H on metal and, where electrons are trapped, the nearby metal or pair of metals whose spheres gain most s electrons in r²SCAN. Beside an H, those must also match the metals that hold the electrons in our DFT code. If that leaves no O or no metal, the most changed one is added, which is that within 4 Å whose 1s level the defect moves most, up or down. In, Ga and Zn count as bonded to O within 2.65, 2.35 and 2.5 Å, and to H within 2.45, 2.2 and 2.25, and H to O within 1.3.", "film's_making": "The film is modelled by 8 cubic, periodic and stoichiometric cells of 168 atoms, with no surface and no hydrogen of their own. A learned potential cooled each from a melt, at 30 K/ps from 1,900 to 700 K, at no pressure. Most compositions were cooled more slowly, but those like this one then tend to crystallise. r²SCAN relaxed the cells to zero pressure, though a cube keeps a shear stress of about 1 GPa, and aged them: it put a vacancy (neutral, and +2) or a proton at each O, or a hydride beside each metal atom, relaxed, undid that and relaxed again, and kept any form that was over 0.04 eV lower with no O–O or metal–metal bond. A wider search can still find lower ones. A sputtered or ALD film isn't made so, and its structure may differ.", "known_errors": "An initial-state shift can have the wrong sign beside a defect: in our first 450 or so defects, r²SCAN's hole added 0.4 to 1.0 eV at a hydroxyl, and took 0.3 to 1.0 eV from a metal with trapped electrons, 0.2 ± 0.1 from a hydride's metal and 0.1 ± 0.2 from an O beside a vacancy. Beside a charged defect that was alone, with no free carriers, the shifts would be roughly 0.2 eV higher for each positive charge and lower for each negative one, which can be 100% of them, and that isn't added. The few drawn atoms leave the zero of the shifts with a hole unsure by about 0.04 eV, or 8% of a shift of 0.5 eV. In five defects' cells, a cutoff of 600 eV or four k-points moved r²SCAN's shifts by at most 0.01 eV, or 2% of their mean size. Between gases, such shifts were within about 5% of those of PySCF with all electrons, though each metal had only two or three gases. No larger cell was tried, and no second code has repeated a film.", "lab_check": "Against hydroxyls' measured O 1s shifts in eight crystalline hydroxides and oxyhydroxides, r²SCAN's were 14% (0.16 eV) off on average, mostly too small, which passes our bar of 25%. LAK's and HSE06's were 12% off. In amorphous InGaZnO₄, ZnGa₂O₄ and ZnAl₂O₄, seven separations of O 1s from a metal's line, less the same in that metal's own oxide, were 92% (0.23 eV) off in r²SCAN, which misses that bar, though the sources themselves scatter by 0.1 to 0.3 eV. The shifts of metal–metal bonds in GaSe and InSe had the right sign and were 33% too small, but are too few for a test. No shift at a vacancy or a hydride was checked.", "series": "XPS shifts: added H atoms in amorphous In–Zn oxide (In:Zn = 2:1)", "cell": {"name": "cell 6, site 112", "atoms_with_no_defect": "In48 Zn24 O96", "side_Å": 13.01, "film's_density_g/cm³": 6.48}, "charge": "+1", "hydrogen_is": "a hydroxyl", "atoms_within_4_Å_of_the_defect_or_described_below,_by_their_numbers_in_this_cell,_xyz_in_Å": "H 168: 0.00 0.00 0.00; O 124: 0.27 0.46 -0.83; O 119: -0.48 -0.36 1.67; Zn 64: 1.30 0.29 2.03; In 37: 0.33 -0.79 -2.49; In 25: 0.47 2.58 -0.51; In 26: -2.28 0.53 1.29; O 141: 2.06 -1.46 1.31; O 145: -1.43 2.42 0.61; O 156: 1.84 1.98 1.19; Zn 48: 2.79 -1.08 -0.43; O 144: 1.61 -2.25 -1.71; O 72: -2.65 -1.76 0.81; O 107: -1.11 -2.23 -2.16; In 36: -1.08 -2.31 2.15; Zn 50: -2.62 -2.14 -1.06; O 112: -3.56 1.11 -0.21; Zn 60: 3.40 1.68 -0.06; O 114: 0.02 -3.71 0.89; O 88: 2.32 2.67 -1.52; O 83: -1.07 3.24 -1.94; O 87: 3.69 0.26 -1.43; O 116: -0.97 0.31 -3.86", "about_this_form": ["The film doesn't go back once this defect is undone, so its changes include a lasting rearrangement."], "atoms": [{"line": "O 1s of atom 124", "is": "a hydroxyl's O", "neighbours_(and_how_many_O_each_metal_has)": "In at 2.07 Å (5 O), In at 2.15 Å (6 O); H at 0.989 Å", "from_the_defect_Å": 0.99, "in_the_perfect_film": "Zn at 1.96 Å (4 O), In at 2.04 Å (5 O), In at 2.13 Å (6 O)", "moved_from_there_Å": 0.18, "initial-state_shift_in_r²SCAN_eV": 0.52, "of_which_the_change_from_the_perfect_film_eV": 0.96, "shift_with_the_hole_eV": {"r²SCAN": 1.33, "LAK": 1.49, "HSE06": 1.34}}, {"line": "In 3d of atom 37", "is": "the most changed metal within 4 Å", "neighbours": "O at 2.07, 2.07, 2.08, 2.09 and 2.18 Å; nearest metal Zn at 3.22 Å", "from_the_defect_Å": 2.63, "in_the_perfect_film": "O at 2.04, 2.09, 2.09, 2.12 and 2.22 Å; nearest metal Zn at 3.18 Å", "moved_from_there_Å": 0.12, "initial-state_shift_in_r²SCAN_eV": -0.23, "of_which_the_change_from_the_perfect_film_eV": 0.27, "shift_with_the_hole_eV": {"r²SCAN": -0.12, "LAK": -0.15, "HSE06": -0.1}}], "other_atoms_within_4_Å": {"columns": "the atom (and its neighbours), its distance from the defect in Å, its initial-state shift in r²SCAN, and the change in that from the perfect film, in eV", "rows": ["O 119 (In2Zn, was In3Zn) 1.77 -0.27 -0.51", "Zn 64 (4 O) 2.43 -0.19 0.07", "In 25 (6 O) 2.67 -0.12 0.22", "In 26 (5 O) 2.67 -0.14 -0.11", "O 141 (InZn3) 2.84 -0.42 -0.12", "O 145 (In4) 2.88 -0.15 0.04", "O 156 (InZn3) 2.95 0.03 0.02", "Zn 48 (5 O, was 4 O) 3.02 -0.12 -0.18", "O 144 (In3Zn) 3.25 -0.30 0.06", "O 72 (In3Zn) 3.28 -0.15 -0.24", "O 107 (In2Zn) 3.30 -0.01 0.03", "In 36 (5 O) 3.33 0.27 -0.15", "Zn 50 (4 O) 3.54 -0.11 -0.06", "O 112 (In3) 3.74 -0.11 0.06", "Zn 60 (5 O, was 4 O) 3.79 -0.04 -0.03", "O 114 (In4) 3.82 0.33 0.09", "O 88 (In2Zn2) 3.85 -0.26 0.02", "O 83 (In3Zn) 3.92 0.42 0.17", "O 87 (Zn4) 3.96 -0.35 -0.20", "O 116 (In3Zn) 3.99 0.60 0.12"]}, "initial-state_shifts_in_r²SCAN_of_the_cell's_95_O_other_than_a_hydroxyl's": {"mean_change_from_the_perfect_film_of_the_13_within_4_Å_eV": -0.03, "greatest_eV": {"here": 0.72, "at_the_same_sites_in_the_perfect_film": 0.66}, "number_over_+0.8_eV": {"here": 0, "at_the_same_sites_in_the_perfect_film": 0}}, "rough_addition_to_the_shifts_beside_the_defect_if_it_were_alone,_with_no_background_or_free_carriers,_as_a_point_charge_in_the_film's_calculated_static_permittivity_eV": 0.18, "mean_seconds_for_one_hole_on_16_vCPUs,_with_the_last_two_starting_from_r²SCAN's_orbitals": {"the start in PBEsol": 207, "r²SCAN": 384, "LAK": 548, "HSE06": 2013}, "run_times": ["r²SCAN ground state, with core levels and field gradients, in VASP, 2 runs (168 to 169 atoms): 589 to 622 s each on 16 vCPUs (Intel Xeon).", "single points with a core hole in r²SCAN, then LAK, then HSE06, in VASP, 2 runs (169 atoms): 2,735 to 3,573 s each on 16 vCPUs (AMD EPYC, Intel Xeon).", "LAK ground state, with core levels and field gradients, in VASP (169 atoms): 813 s on 16 vCPUs (AMD EPYC).", "HSE06 ground state, with core levels and field gradients, in VASP (169 atoms): 2,964 s on 16 vCPUs (AMD EPYC)."]}